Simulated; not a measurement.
{"formula": "In4(P2S6)3", "space_group": "P2_1/c", "property": "the gap in a hybrid made for molecules, with unscreened exchange at long range", "method": {"name": "a long-range corrected hybrid, starting from the crystal as relaxed in r²SCAN+rVV10", "program": "dft", "settings": {"hybrid": "CAM-B3LYP"}, "run_in": "CAM-B3LYP", "as_run": ["The DFT code calculated the crystal as relaxed in r²SCAN+rVV10, with no atom moved, in CAM-B3LYP, which has 19% exact exchange at short range and 65% at long range, with parameters fitted to molecules."], "in_general": "CAM-B3LYP (Yanai et al., 2004) and LC-ωPBE (Vydrov and Scuseria, 2006) lack a crystal's screening. Spin–orbit coupling and zero-point motion are left out. Allowing for those, in our tests CAM-B3LYP's gaps were 1 to 3 eV too wide in semiconductors and main-group oxides, and LC-ωPBE's 4 to 5, reaching 5 and 7 with partly filled d shells. CAM-B3LYP was within about 1 eV in alkali halides and alkaline-earth fluorides. The DFT code gives the levels and the moments. Our own scripts find the band edges, taking levels between the k-mesh's points from a like hybrid of shorter range."}, "notes": ["The DFT code calculated the crystal as relaxed in r²SCAN+rVV10, with no atom moved, in CAM-B3LYP, which has 19% exact exchange at short range and 65% at long range, with parameters fitted to molecules."], "structure": {"cell": {"a": 6.854, "b": 10.537, "c": 18.248, "beta": 107.34}, "sites": [["In", "4e", 0.0004, 0.1497, 0.3242], ["In", "4e", 0.002, 0.179, 0.0107], ["P", "4e", 0.1691, 0.0085, 0.8533], ["P", "4e", 0.1711, 0.5129, 0.6861], ["P", "4e", 0.1704, 0.0035, 0.516], ["S", "4e", 0.2463, 0.5057, 0.584], ["S", "4e", 0.2469, 0.5107, 0.9184], ["S", "4e", 0.2465, 0.1739, 0.9158], ["S", "4e", 0.2538, 0.0183, 0.7571], ["S", "4e", 0.2517, 0.6579, 0.0818], ["S", "4e", 0.2587, 0.6523, 0.4136], ["S", "4e", 0.2581, 0.6734, 0.7459], ["S", "4e", 0.2601, 0.1487, 0.2448], ["S", "4e", 0.2606, 0.1554, 0.5851]], "relaxed_in": "r²SCAN+rVV10", "starting_structure": "a measured one from the Crystallography Open Database"}, "values": {"band_gap_by_CAM-B3LYP_in_eV": 5.25}, "notes_on_the_results": {"notes": ["Band gap (CAM-B3LYP): 5.25 eV, indirect, from the zone-boundary point k = (0.5, 0, 0) to Γ. The least direct gap is 5.33 eV, at Γ. r²SCAN+rVV10's own gap is 1.93 eV, and its least direct gap is 2.00 eV. Here k is in the reciprocal axes of the conventional cell."]}, "run_times": {"this_calculation": ["CAM-B3LYP single point (56 atoms, 4 k-points): 5.5 min on 32 vCPUs (Intel Xeon).", "The DFT code, double-range-separated hybrid single point with band energies (56 atoms, 4 k-points, bands at 7 k-points): 33 min on 32 vCPUs (Intel Xeon).", "Together these used 20 vCPU-hours."]}}